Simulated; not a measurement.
{"formula": "BaSrAg2Te2F2", "space_group": "P4mm", "property": "point defect", "of": {"defect": "interstitial H"}, "method": {"name": "HSE06 supercell at one k-point, with the atoms held where r²SCAN left them after a search in PBEsol, and corrected for its size", "program": "VASP 6.6.1, with our DFT code for the band gap and the permittivities, and pydefect 0.10.1 for the correction", "known_error": "Hydrogen's levels were 0.09 eV from measured ones on average in eight semiconductors."}, "notes": ["Charges from +1 to −1 were calculated, in a supercell of 48 atoms whose images lie 9.9 Å apart. There, at one mean-value k-point, away from Γ, VASP relaxed twelve defect structures with PBEsol, and then, with r²SCAN, the best at each charge that the defect held. A relaxation stops, often at its first step in the second functional, once it is predicted to gain under 4 meV more in the first or 8 meV in the second, and that gain is counted. One that runs out of steps may have up to 50 meV left. The size correction (after Kumagai and Oba) uses a static permittivity of 13.2 to 13.9 by axis.", "Only its likeliest places were calculated, so a lower one may have been missed. Only the nearest neighbours are listed, so longer bonds may be left out.", "The remaining notes are on the crystal's structure and ground state.", "r²SCAN puts Cu's and Ag's filled d levels too high, so such a compound's gap is typically 0.6 to 1.1 eV too narrow, and can close.", "With spin–orbit coupling a gap in r²SCAN is usually too narrow, so it needn't be nearer the real one than the gap without."], "values": {"host_band_gap_eV": 2.29, "stable_charges": [1, -1], "transition_levels": [{"charges": "+1/-1", "above_valence_band_eV": 1.17, "below_conduction_band_eV": 1.12}]}, "structure": {"cell": {"a": 4.439, "c": 9.715}, "sites": [["Ag", "2c", 0.5, 0, 0], ["Ba", "1a", 0, 0, 0.3634], ["Sr", "1b", 0.5, 0.5, 0.6436], ["Te", "1a", 0, 0, 0.8091], ["Te", "1b", 0.5, 0.5, 0.1925], ["F", "2c", 0.5, 0, 0.5159]], "relaxed_in": "r²SCAN", "starting_structure": "a calculated one from the Open Quantum Materials Database"}, "ground_state": {"method": "r²SCAN", "program": "our DFT code", "energy_above_hull_meV_per_atom": 7, "magnetic_order": "none"}, "notes_on_the_results": {"notes": ["VASP then ran HSE06 on four of the defect's structures and on the perfect cell, with the atoms held. Those are the states that were stable in r²SCAN or might become so, and the hybrid hasn't tested any other charge. The valence-band top is the perfect cell's highest level, moved by r²SCAN's step from its k-point to the true top, and the gap of 2.3 eV is HSE06's by our DFT code. These values leave out spin–orbit coupling, which narrows the ground state's gap by 0.20 eV.", "As the Fermi level rises through the gap, the defect's charge goes from +1 to −1. (+1/−1) lies 1.17 eV above the valence-band top and 1.12 eV below the conduction-band bottom. It takes more than one electron at once (negative U), and there the charge 0 lies 0.31 eV higher.", "Counting from the valence-band top, the study from r²SCAN's energies, in the same gap, has (+1/−1) at 1.14 eV.", "At a charge of +1, it has 1 Te at 1.77 Å. At a charge of −1, it has 1 Sr at 2.25 Å, 3 F at 2.43 to 2.65 Å, 2 Ba at 2.66 Å and 1 Te at 2.74 Å."]}, "run_times": {"this_property": ["Our DFT code, r²SCAN single point (8 atoms, 75 k-points): 8 s on 4 vCPUs (AMD EPYC).", "Our DFT code, HSE06 single point with band energies (8 atoms, 75 k-points, bands at 1 k-point): 39 s on 16 vCPUs (AMD EPYC).", "Our DFT code, r²SCAN single point with band energies (8 atoms, 147 k-points, bands at 4 k-points): 11 s on 4 vCPUs (AMD EPYC).", "Our DFT code, r²SCAN DFPT Γ-point phonons, permittivity and Born charges with their ground state (8 atoms, 72 k-points, 200-point k-mesh for the density and further k-points of its own for the field's response): 34 s on 16 vCPUs (AMD EPYC).", "pydefect, finite-size charge corrections, 21 runs: 2 to 4 s each on 4 vCPUs, summing to 54 s.", "Its runs, timed or not, include those on the perfect crystal, and the semilocal search for the defect's structures."]}}